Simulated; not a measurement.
{"formula": "Rh3Pt5", "space_group": "Cmmm", "property": "relaxed structure and formation energy", "method": {"name": "r²SCAN", "program": "dft", "known_error": "On alloys and other crystals with few anions or none in our tests, it missed measured formation enthalpies by 0.05 eV per atom and volumes by 1.5% on average. Its competing phases and elements may have used any of our builds. Put on one zero, their energies agreed within 0.13 meV per atom in nine of ten, but about one magnetic run in fifty ended in another state."}, "notes": ["A learned potential took the relaxation's first steps, and DFT finished it. No distortion of lower symmetry was looked for, except any that an order of spins or orbitals brings, so the crystal may be unstable against one.", "The values with spin–orbit coupling rest on a further run, with no atom moved and the spins started along c. All the others leave it out.", "The hull is built from a list of measured and predicted phases of these elements, in the same method. Most of those were relaxed by a learned potential and then loosely by DFT, which in a few left the potential's cell as it was.", "In our tests the cohesive energies of 22 transition metals missed by 0.4 eV per atom on average, and a compound carries its elements' errors in proportion.", "The states at the Fermi level are averaged over about 0.1 eV.", "A label such as Rh1 counts that element's sites, in the structure's order.", "The formation energy is relative to fcc Rh and fcc Pt.", "The magnetic orders were compared without spin–orbit coupling, which is strong on Rh, and can change which is lowest.", "r²SCAN can give a metal moments that are too large, or that the real one lacks, and can choose the wrong order."], "values": {"formation_energy_eV_per_atom": -0.019, "energy_above_hull_meV_per_atom": 9, "cohesive_energy_eV_per_atom": 5.61, "band_gap_eV": 0.0, "states_at_fermi_level_per_eV_per_atom": 1.56, "unenhanced_sommerfeld_coefficient_mJ_per_K2_per_mol_of_atoms": 3.68, "density_g_per_cm3": 18.05, "volume_Å3_per_atom": 14.76, "magnetic_order": "ferromagnetic", "kind_of_order_is_decided_in_this_method": true, "net_moment_μB_per_formula_unit": 3.63, "formation_energy_with_spin_orbit_eV_per_atom": -0.029, "band_gap_with_spin_orbit_eV": 0.0, "states_at_fermi_level_with_spin_orbit_per_eV_per_atom": 1.55, "dimensions_of_bonding": 3, "is_polar": false, "nearest_neighbours_Å": {"Rh–Pt": 2.73, "Rh–Rh": 2.74, "Pt–Pt": 2.75}, "neighbours": {"Rh1": "4 Rh at 2.74 Å and 8 Pt (4 at 2.74 and 4 at 2.75 Å) [cuboctahedron]", "Rh2": "10 Pt (2 at 2.73, 6 at 2.76 and 2 at 2.78 Å) and 2 Rh at 2.74 Å [cuboctahedron]", "Pt1": "8 Pt (4 at 2.75 and 4 at 2.77 Å) and 4 Rh at 2.76 Å [cuboctahedron]", "Pt2": "6 Pt at 2.75 Å and 6 Rh (2 at 2.75 and 4 at 2.76 Å) [cuboctahedron]", "Pt3": "6 Rh (2 at 2.73, 2 at 2.74 and 2 at 2.78 Å) and 6 Pt (4 at 2.75 and 2 at 2.77 Å) [cuboctahedron]"}, "lowest_mixture_of_other_formulas": [{"formula": "RhPt2", "space_group": "Immm", "share_of_atoms": 0.75, "formation_energy_eV_per_atom": -0.028, "structure_is_from": "Alexandria"}, {"formula": "RhPt", "space_group": "I4_1/amd", "share_of_atoms": 0.25, "formation_energy_eV_per_atom": -0.029, "structure_is_from": "Alexandria"}], "energy_above_that_mixture_meV_per_atom": 9}, "structure": {"cell": {"a": 7.807, "b": 7.769, "c": 3.895}, "sites": [["Rh", "2a", 0, 0, 0], ["Rh", "4j", 0, 0.248, 0.5], ["Pt", "2b", 0.5, 0, 0], ["Pt", "4e", 0.25, 0.25, 0], ["Pt", "4h", 0.247, 0, 0.5]], "relaxed_in": "r²SCAN", "before_relaxation": {"source": "a calculated one from the Alexandria database", "space_group": "Cmmm", "cell": {"a": 7.874, "b": 7.886, "c": 3.891}, "sites": [["Rh", "2a", 0, 0, 0], ["Rh", "4j", 0, 0.2473, 0.5], ["Pt", "2b", 0.5, 0, 0], ["Pt", "4e", 0.25, 0.25, 0], ["Pt", "4h", 0.2477, 0, 0.5]]}}, "notes_on_the_results": {"notes": ["Another structure of this formula, one from Alexandria in space group I-4m2, lies 2 meV per atom below the crystal, which counts as a tie, and has nearly the same volume.", "Spin–orbit coupling takes its largest spin moment from 0.71 to 0.40 μB."]}, "run_times": {"relaxation_and_ground_state": ["The learned potential PET-MAD, first guess at the structure, which DFT may not use (8 atoms): 12 s on 4 vCPUs (AMD EPYC).", "r²SCAN single point, 22 runs (8 atoms): from 13 s (72 k-points, spin-polarised) to 2.3 min (350 k-points, spin-polarised, light settings) on 4 vCPUs (Intel Xeon), summing to 22 min.", "r²SCAN single point, 19 runs (spin-polarised): from 9 s to 40 s (both of those: 8 atoms, 350 k-points, light settings) on 16 vCPUs (Intel Xeon), summing to 7.6 min.", "r²SCAN relaxation, 4 runs (8 atoms): from 10 s (300 k-points, 5 steps) to 30 s (800 k-points, spin-polarised, 4 steps) on 16 vCPUs (Intel Xeon), summing to 77 s.", "r²SCAN single point, 6 runs (16 atoms, 192 k-points, spin-polarised, light settings): 2.4 to 4.6 min each on 16 vCPUs (Intel Xeon), summing to 20 min.", "r²SCAN single point with band energies (8 atoms, 800 k-points, bands at 283 k-points, spin-polarised): 34 s on 16 vCPUs (Intel Xeon).", "r²SCAN single point with density of states (8 atoms, 192 k-points, 1,536-point k-mesh for the density of states, spin-polarised): 29 s on 16 vCPUs (Intel Xeon).", "r²SCAN+SOC single point with density of states (8 atoms, 192 k-points, 1,536-point k-mesh for the density of states): 63 s on 16 vCPUs (Intel Xeon).", "Together these used 9.6 vCPU-hours."]}}